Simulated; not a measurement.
{"formula": "MgCu8", "space_group": "I4/mmm", "property": "Bader charges", "method": {"name": "r²SCAN, with Bader's analysis of the density", "program": "our DFT code", "known_error": "In our tests on over 100 crystals, our DFT code's and VASP's mean charges of an element differed by 0.01 e in the median, and by about 0.3 e at most, in perchlorates, where our DFT code's match a calculation with all the electrons."}, "notes": ["Sites are numbered by element in the order of the structure's list, and are given only where an element's atoms differ by 0.05 e or more.", "A Bader charge is not an oxidation state: in a salt it's usually smaller, and in an alloy it also counts how the atoms share the space.", "Our own script averages the atoms' charges, and gives any maximum of the density on a bond between two like atoms of a non-metal or metalloid to those atoms.", "Electrons between the atoms, as in an electride, count as an atom's unless the density has a maximum there."], "values": {"mean_charges_e": {"Mg": 1.58, "Cu": -0.2}, "charges_of_unlike_sites_e": {"Cu1": -0.26, "Cu2": -0.13}, "mean_basin_volumes_Å3": {"Mg": 5.1, "Cu": 12.9}}, "structure": {"cell": {"a": 7.71, "c": 3.656}, "sites": [["Mg", "2a", 0, 0, 0], ["Cu", "8h", 0.3279, 0.3279, 0], ["Cu", "8i", 0.3381, 0, 0]], "relaxed_in": "r²SCAN", "starting_structure": "a calculated one from the Alexandria database"}, "ground_state": {"method": "r²SCAN", "program": "our DFT code", "energy_above_hull_meV_per_atom": 34, "magnetic_order": "none"}, "run_times": {"this_property": ["Our DFT code, r²SCAN single point with Bader charges (9 atoms, 1,029 k-points): 15 s on 4 vCPUs (AMD EPYC)."]}}